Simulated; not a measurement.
{"formula": "C26H18N6O12", "space_group": "P-1", "property": "orbital make-up of the electronic states", "method": {"name": "r²SCAN+rVV10, with Löwdin's projections of the states", "program": "our DFT code", "known_error": "In our tests on 61 crystals, our DFT code and VASP agreed within 0.05 eV on a centre and 1 point on a share nine times in ten, but another choice of orbitals often changes a share by 10 to 60% of itself, and typically moves a centre by 0.1 eV, or by 0.3 for an early metal's d and 0.7 for a metal's p."}, "notes": ["Our DFT code projects the states on free atoms' orbitals, made orthogonal by Löwdin's method, and our own script averages over energy, so counts and shares are approximate.", "A shell's centre is the mean energy of the middle 80% of its filled states, over all its element's atoms, and its marks are the means around their 10% and 90% points. Its count includes its share of the bonds, so a formally empty shell has one too.", "What a shell has below the lowest energy that is counted, as in the 2s bands of N, O and F, is left out, so its count can be short.", "Energies are from the valence-band top, and states are counted down to −12 eV. A shell may have gaps between its marks, so its centre is a mean and needn't be a level. Weight in a distant band can pull a mark far out, and the centre too.", "The shares of the highest filled and the lowest empty state are means over any states that are degenerate with them. Those within 0.3 eV can differ, since a flatter band nearby can outweigh that state.", "The rest of the states lies in shells that aren't named, such as most elements' outer s, or in no orbital, as between the atoms.", "The remaining notes are on the crystal's structure and ground state.", "In a crystal of molecules, the gap in r²SCAN+rVV10 was typically 35 to 45% narrower than by G₀W₀ in our tests."], "structure": {"cell": {"a": 4.664, "b": 9.211, "c": 14.598, "alpha": 104.98, "beta": 94.99, "gamma": 94.4}, "sites": [["C", "2i", 0.0107, 0.2528, 0.1789], ["C", "2i", 0.065, 0.7911, 0.2766], ["C", "2i", 0.07, 0.716, 0.4475], ["C", "2i", 0.0751, 0.6532, 0.954], ["C", "2i", 0.1052, 0.1756, 0.5672], ["C", "2i", 0.1025, 0.1403, 0.6538], ["C", "2i", 0.1154, 0.2562, -0.0021], ["C", "2i", 0.1947, 0.1553, 0.1333], ["C", "2i", 0.2316, 0.6797, 0.2927], ["C", "2i", 0.2344, 0.641, 0.379], ["C", "2i", 0.2511, 0.1553, 0.0405], ["C", "2i", 0.4158, 0.6028, 0.2175], ["C", "2i", 0.4402, 0.0562, 0.9861], ["H", "2i", 0.0342, 0.7386, 0.7484], ["H", "2i", 0.0679, 0.8234, 0.2106], ["H", "2i", 0.1626, 0.2642, 0.9279], ["H", "2i", 0.1977, 0.5794, 0.9853], ["H", "2i", 0.2374, 0.1216, 0.5137], ["H", "2i", 0.2994, 0.0843, 0.1718], ["H", "2i", 0.2737, 0.5822, 0.8253], ["H", "2i", 0.365, 0.5546, 0.3918], ["H", "2i", 0.4801, 0.0782, 0.9185], ["O", "2i", 0.0828, 0.2588, 0.4039], ["O", "2i", 0.2558, 0.5961, 0.5566], ["O", "2i", 0.2901, 0.0002, 0.75], ["O", "2i", 0.4294, 0.6488, 0.1449], ["O", "2i", 0.4335, 0.9686, 0.6097], ["O", "2i", 0.4577, 0.5035, 0.7618], ["N", "2i", 0.082, 0.6813, 0.5402], ["N", "2i", 0.1214, 0.6559, 0.8652], ["N", "2i", 0.2877, 0.028, 0.6723]], "relaxed_in": "r²SCAN+rVV10", "starting_structure": "a measured one from the Crystallography Open Database"}, "values": {"filled_shells": {"C 2p": {"electrons_per_atom": 2.6, "centre_eV": -4.87, "lower_mark_eV": -9.2, "upper_mark_eV": -1.3}, "H 1s": {"electrons_per_atom": 0.6, "centre_eV": -5.95, "lower_mark_eV": -9.6, "upper_mark_eV": -3.4}, "O 2p": {"electrons_per_atom": 4.5, "centre_eV": -3.09, "lower_mark_eV": -8.1, "upper_mark_eV": -0.4}, "N 2p": {"electrons_per_atom": 2.4, "centre_eV": -7.05, "lower_mark_eV": -9.6, "upper_mark_eV": -2.8}}, "shares_within_0.3_eV_of_the_valence_band_top_percent": {"O 2p": 80, "C 2p": 15, "N 2p": 2, "the rest": 2}, "shares_within_0.3_eV_of_the_conduction_band_bottom_percent": {"O 2p": 39, "C 2p": 34, "N 2p": 24, "the rest": 2}, "shares_of_the_highest_filled_state_percent": {"O 2p": 92, "C 2p": 5, "the rest": 3}, "shares_of_the_lowest_empty_state_percent": {"C 2p": 43, "O 2p": 34, "N 2p": 20, "the rest": 2}}, "ground_state": {"method": "r²SCAN+rVV10", "program": "our DFT code", "energy_above_hull_meV_per_atom": 427, "magnetic_order": "none"}, "notes_on_the_results": {"notes": ["The remaining notes are on the crystal's structure and ground state.", "Its volume ends 5% smaller than in the measured structure from which it began. The calculation leaves out thermal and zero-point expansion."]}, "run_times": {"this_property": ["Our DFT code, r²SCAN+rVV10 single point with density of states (62 atoms, 54 k-points, 336-point k-mesh for the density of states): 3.2 min on 16 vCPUs (Intel Xeon)."]}}